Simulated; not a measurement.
{"formula": "NbCo3", "space_group": "P6_3mc", "property": "a calculation that gave no result", "of": "relaxed structure and ground state", "method": {"name": "r²SCAN-L", "program": "VASP 6.6.1", "in_general": "The crystal is relaxed with density functional theory in VASP, a plane-wave PAW code, using r²SCAN-L, a meta-GGA functional that takes the density's Laplacian in place of the orbitals' kinetic energy, with spin. DFT starts from a learned potential's guess (PET-MAD or PET-OMat) where that lies near the starting structure, and from the starting structure too where the guess goes far. A few collinear magnetic orders are tried wherever a moment survives, and the relaxation keeps the starting symmetry unless such an order lowers it. All this is at 0 K, for perfectly ordered crystals, without zero-point energy, spin–orbit coupling, a Hubbard U or long-range dispersion forces. VASP gives the energies, forces and stresses, and our own optimiser moves the atoms and the cell, with the stress corrected for the finite cutoff. With moments it converges badly in VASP at these settings. In our tests on 16 small magnets a tenth of its runs failed, and only four crystals had a result after four or more hours on 16 CPUs. Four elements that it doesn't take here converged in it to energies that seem too low by over 0.1 eV per atom, and a compound could do the same.", "caveats": ["The real crystal is a Laves phase of the MgNi₂ type, with Co on a quarter of the Nb sites. This is an ordered model of it."]}, "notes": ["Its times may leave out other runs that it had begun."], "structure": {"relaxed_in": null, "starting_structure": "a calculated one from the Materials Project", "before_relaxation": {"space_group": "P6_3mc", "cell": {"a": 4.72, "c": 15.472}, "sites": [["Nb", "2a", 0, 0, 0], ["Nb", "2a", 0, 0, 0.19], ["Nb", "2b", "1/3", "2/3", 0.2693], ["Co", "2b", "1/3", "2/3", 0.4484], ["Co", "2b", "1/3", "2/3", 0.7239], ["Co", "2b", "1/3", "2/3", 0.9725], ["Co", "6c", 0.1648, 0.8352, 0.8505], ["Co", "6c", 0.4997, 0.5003, 0.5988]]}}, "notes_on_the_results": {"notes": ["It was stopped before it finished."]}, "run_times": {"this_calculation": ["The learned potential PET-OMat, first guess at the structure, which DFT may not use (24 atoms): 7 s on 4 vCPUs (Intel Xeon).", "VASP, r²SCAN-L single point (24 atoms, 32 k-points, spin-polarised, light settings): 1.8 h on 4 vCPUs (AMD EPYC).", "The learned potential PET-OMat, finite-difference Hessian to precondition DFT's relaxation (24 atoms): 9 s on 4 vCPUs (Intel Xeon).", "VASP, r²SCAN-L relaxation, unfinished (24 atoms, 98 k-points, spin-polarised): 10 h on 32 vCPUs (AMD EPYC).", "Together these used 327 vCPU-hours."]}}